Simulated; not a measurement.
{"formula": "Ba2Sr5CaRh", "space_group": "I4mm", "property": "electric field gradients and quadrupole couplings", "method": {"name": "r²SCAN", "program": "dft", "known_error": "In our tests on 74 crystals, none a known magnet or with a U, 83 quadrupole couplings lay typically 10% from the measured ones, but small ones can be far off, and in four salts with nearly degenerate d orbitals Fe's Mössbauer splittings were mostly 1.6 to 3 times too large."}, "notes": ["The gradients are for atoms at rest. Vzz is the tensor's principal value of largest size. A coupling is the size of eQVzz/h, for the isotope's tabulated quadrupole moment Q (Stone, IAEA, INDC(NDS)-0833, 2021). A site's number counts its element's sites in the structure's order.", "The remaining notes are on the crystal's structure and ground state.", "r²SCAN can give a metal moments that are too large, or that the real one lacks, and can choose the wrong order."], "caution": "Some of these results are doubtful; see the notes after them.", "values": {"sites": {"Ba": {"Vzz_1e21_V_per_m2": -1.19, "asymmetry": 0.5, "Vzz_axis": "at right angles to c", "isotope": "137Ba", "quadrupole_coupling_size_MHz": 6.8, "highest_NQR_line_MHz": 3.54}, "Sr1": {"Vzz_1e21_V_per_m2": -3.1, "asymmetry": 0.0, "isotope": "87Sr", "quadrupole_coupling_size_MHz": 22.8, "highest_NQR_line_MHz": 3.8}, "Sr2": {"Vzz_1e21_V_per_m2": -3.24, "asymmetry": 0.06, "isotope": "87Sr", "quadrupole_coupling_size_MHz": 23.9, "highest_NQR_line_MHz": 3.98}, "Ca": {"Vzz_1e21_V_per_m2": -1.77, "asymmetry": 0.0, "isotope": "43Ca", "quadrupole_coupling_size_MHz": 1.74, "highest_NQR_line_MHz": 0.374}, "Rh": {"Vzz_1e21_V_per_m2": 0.36, "asymmetry": 0.0}}}, "structure": {"cell": {"a": 8.634, "c": 12.197}, "sites": [["Ba", "4b", 0, 0.5, 0], ["Sr", "2a", 0, 0, 0.0105], ["Sr", "8c", 0.2419, 0.2419, 0.2506], ["Ca", "2a", 0, 0, 0.4817], ["Rh", "2a", 0, 0, 0.2529]], "relaxed_in": "r²SCAN", "starting_structure": "a calculated one from the Alexandria database"}, "ground_state": {"method": "r²SCAN", "program": "dft", "energy_above_hull_meV_per_atom": 16, "magnetic_order": "ferromagnetic", "kind_of_order_is_decided_in_this_method": false}, "notes_on_the_results": {"notes": ["The run for the nuclei lost most of the crystal's weak moments, so its values aren't those of the magnetic state.", "At Sr1, Sr2, Ca and Rh, a coarser mesh of k-points may change the gradient by up to a quarter, or by 0.04 × 10²¹ V/m² where it is small.", "The remaining notes are on the crystal's structure and ground state.", "The magnetic order is undecided, since a rougher run with opposed spins, which are slight within the atomic spheres, ended near or below parallel spins and wasn't followed up."]}, "run_times": {"this_property": ["r²SCAN single point with electric field gradients, 2 runs (9 atoms, spin-polarised): 2.6 min (432 k-points) and 5.7 min (10×10×10 k-mesh) on 16 vCPUs (AMD EPYC)."]}}